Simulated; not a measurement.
{"formula": "Na3LiZnFeO6", "space_group": "C2", "property": "relaxed structure and formation energy", "method": {"name": "r²SCAN+U (U = 2.5 eV on Fe)", "program": "dft", "known_error": "On oxides and halides with a U in our tests, it missed measured formation enthalpies by 0.03 eV per atom and volumes by 1% on average. Its competing phases and elements may have used any of our builds. Put on one zero, their energies agreed within 0.13 meV per atom in nine of ten, but about one magnetic run in fifty ended in another state."}, "notes": ["A learned potential took the relaxation's first steps, and DFT finished it. No distortion of lower symmetry was looked for, except any that an order of spins or orbitals brings, so the crystal may be unstable against one.", "The hull is built from a list of measured and predicted phases of these elements, in the same method. Most of those were relaxed by a learned potential and then loosely by DFT, which in a few left the potential's cell as it was.", "The energies of the metals with a U, and of O₂, F₂ and Cl₂, each have a shift that is fitted to measured formation enthalpies.", "A label such as Na1 counts that element's sites, in the structure's order.", "Our list of phases has no other structure of this formula, so none was compared.", "Its gap is called direct or indirect in the zone of the magnetic cell, which is twice as large as the crystal's primitive cell and folds its bands.", "In our tests on oxides, the gap in r²SCAN with a U missed measured ones by 0.5 eV on average, and was about as often too wide as too narrow.", "r²SCAN+U can choose the wrong magnetic order, or give one to a crystal that really has none."], "caution": "Some of these results are doubtful; see the notes after them.", "structure": {"cell": {"a": 5.261, "b": 8.822, "c": 5.569, "beta": 109.76}, "sites": [["Na", "2a", 0, 0, 0], ["Na", "2a", 0, 0.3207, 0], ["Na", "2a", 0, 0.6634, 0], ["Li", "2b", 0, 0.1594, 0.5], ["Zn", "2b", 0, 0.8264, 0.5], ["Fe", "2b", 0, 0.488, 0.5], ["O", "4c", 0.2033, 0.6503, 0.7012], ["O", "4c", 0.2187, 0.3455, 0.7073], ["O", "4c", 0.2409, 0.4867, 0.3083]], "relaxed_in": "r²SCAN+U (U = 2.5 eV on Fe)", "before_relaxation": {"source": "a calculated one from the Open Quantum Materials Database", "space_group": "C2", "cell": {"a": 5.216, "b": 9.009, "c": 5.518, "beta": 108.59}, "sites": [["Na", "2a", 0, 0, 0], ["Na", "2a", 0, 0.3196, 0], ["Na", "2a", 0, 0.6665, 0], ["Li", "2b", 0, 0.162, 0.5], ["Zn", "2b", 0, 0.829, 0.5], ["Fe", "2b", 0, 0.4947, 0.5], ["O", "4c", 0.212, 0.6496, 0.7015], ["O", "4c", 0.2256, 0.3462, 0.7029], ["O", "4c", 0.2342, 0.4902, 0.299]]}}, "values": {"formation_energy_eV_per_atom": -1.549, "energy_above_hull_meV_per_atom": 51, "band_gap_eV": 0.42, "gap_is_direct": false, "least_direct_gap_eV": 0.43, "density_g_per_cm3": 4.0, "volume_Å3_per_atom": 10.14, "magnetic_order": "antiferromagnetic", "kind_of_order_is_decided_in_this_method": true, "net_moment_μB_per_formula_unit": 0.0, "dimensions_of_bonding": 3, "is_polar": true, "nearest_neighbours_Å": {"Fe–O": 1.83, "Zn–O": 2.0, "Li–O": 2.08, "Na–O": 2.25}, "neighbours": {"Na1 and Na3": "6 O at 2.25 to 2.53 Å [NaO₆ octahedron, uneven bonds, angles 73 to 109°]", "Na2": "6 O (2 at 2.29, 2 at 2.30 and 2 at 2.39 Å) [NaO₆ octahedron, angles 72 to 102°]", "Li": "6 O (2 at 2.08, 2 at 2.11 and 2 at 2.21 Å) [LiO₆ octahedron, angles 77 to 100°]", "Zn": "6 O (4 at 2.00 and 2 at 2.17 Å) [ZnO₆ octahedron, angles 76 to 97°]", "Fe": "6 O (2 at 1.83 and 4 at 1.91 Å) [FeO₆ octahedron, angles 83 to 93°]", "O1, O2 and O3": "1 Fe at 1.83 to 1.91 Å, 1 Zn at 2.00 to 2.17 Å, 1 Li at 2.08 to 2.21 Å and 3 Na at 2.25 to 2.53 Å"}, "shortest_distances_of_other_pairs_Å": {"Na–Na": 2.83, "Li–Fe": 2.9, "Li–Zn": 2.94, "Zn–Fe": 2.99, "Na–Li": 3.12, "Na–Zn": 3.12, "Na–Fe": 3.12}, "lowest_mixture_of_other_formulas": [{"formula": "Na2FeO3", "space_group": "C2/c", "share_of_atoms": 0.5, "formation_energy_eV_per_atom": -1.655, "structure_is_from": "our own calculations"}, {"formula": "NaLiO2", "space_group": "P6_3/mmc", "share_of_atoms": 0.333, "formation_energy_eV_per_atom": -1.466, "structure_is_from": "our own calculations"}, {"formula": "ZnO", "space_group": "P6_3mc", "share_of_atoms": 0.167, "formation_energy_eV_per_atom": -1.71, "structure_is_from": "the Materials Project"}], "energy_above_that_mixture_meV_per_atom": 51}, "notes_on_the_results": {"notes": ["Through its 6 O, each Na shares edges with 6 Na, 2 Li, 2 Zn and 2 Fe, and corners with 2 Li, 2 Zn and 2 Fe. Through its 6 O, Li shares edges with 6 Na, 3 Zn and 3 Fe, and corners with 6 Na. Through its 6 O, Zn shares edges with 6 Na, 3 Li and 3 Fe, and corners with 6 Na. Through its 6 O, Fe shares edges with 6 Na, 3 Li and 3 Zn, and corners with 6 Na.", "The formation energy is relative to bcc Na, bcc Li, hcp Zn, Fe's fitted energy and O₂'s fitted energy.", "In its magnetic order, a distortion strains the crystal by up to 0.5% and shifts atoms by up to 0.02 Å, which is averaged out in the structure that is given. Before that averaging, Fe has 6 O at 1.83 to 1.93 Å.", "Occupations of the d shells' natural orbitals, out of 1 for each spin, with U = 2.5 eV on Fe: Fe, majority 1.00 × 2, 0.99, 0.70, 0.68 and minority 0.44, 0.43, 0.22, 0.20, 0.19.", "The electrons with a U may settle in several states, and this is the lowest that a search found in this cell."]}, "run_times": {"relaxation_and_ground_state": ["The learned potential PET-OMat, first guess at the structure, which DFT may not use (12 atoms): 13 s on 4 vCPUs (Intel Xeon).", "r²SCAN+U single point, 20 runs: from 9 s (12 atoms, 96 k-points, spin-polarised, light settings) to 31 s (12 atoms, 84 k-points, spin-polarised) on 4 vCPUs, summing to 5.8 min.", "r²SCAN+U single point, 14 runs (spin-polarised): from 5 s (12 atoms, 180 k-points, light settings) to 29 s (12 atoms, 360 k-points) on 16 vCPUs, summing to 4.1 min.", "r²SCAN+U search for the lowest filling of the orbitals, 2 runs (spin-polarised, light settings): 7 s (12 atoms, 3×3×3 k-mesh) and 23 s (24 atoms, 18 k-points) on 4 vCPUs.", "r²SCAN+U relaxation, 2 runs (spin-polarised): 30 s (24 atoms, 90 k-points, 6 steps) and 66 s (12 atoms, 288 k-points, 11 steps) on 16 vCPUs (Intel Xeon).", "r²SCAN+U single point with band energies, 2 runs (24 atoms, 180 k-points, spin-polarised): 25 s (bands at 53 k-points) and 5.5 min (bands at 276 k-points) on 16 vCPUs.", "Together these used 3.5 vCPU-hours."]}}